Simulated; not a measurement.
{"material": "amorphous Pr₀.₉Hf₀.₁O₁.₅₅ on InGaAs₂", "family": "amorphous insulators on silicon, germanium and other cubic channels", "design": {"channel": "InGaAs2", "host": "Pr", "guest": "Hf", "share": 0.1, "nitrogen": 0}, "what": "one cell of amorphous Pr₀.₉Hf₀.₁O₁.₅₅", "formula": "Hf4Pr34O59", "method": "Quenched from the melt with the learned potential PET-MAD, which also gave the vibrations, and relaxed with its cell in r²SCAN (our DFT code). The gap with vibrations is from one snapshot, so its difference from the gap at rest is noisy. A gap is at Γ. It passes over one filled level for every 20 anions, and up to as many empty ones that are spread over fewer than ten atoms. The optical permittivity is from r²SCAN in VASP.", "check_against_measurements": {"summary": "This method failed its check, against internal photoemission from one group on 12 channels and photoemission from seven groups on silicon. Between channels, a change in the insulator's conduction edge over the channel's valence edge was 0.68 eV off (root mean square), where 0.5 was allowed and predicting no change gives 0.70. A change of insulator was 0.69 eV off for electrons, against 0.64, and 0.87 for holes, against 0.92. Without silica, both were about twice as far off as predicting no change. Against internal photoemission, the conduction edges of insulators other than silica lay 0.5 eV too low on silicon, on average, and 0.5 eV too high on germanium. Barriers for holes were 0.7 eV too high on average, and Al₂O₃'s and HfO₂'s on silicon 0.9 to 2.3 eV too high. Nine of the alloy channels weren't compared, SiGe among them. The channel's gap, which the barrier for electrons subtracts, is unchecked, as are the density, the permittivity and the bonds.", "properties": {}}, "known_limit": "Where our DFT code holds a lanthanide's 4f shell in the core, it uses pslibrary's PAW files with an added f projector. That projector was set by agreement with VASP, so a repeat in VASP isn't wholly independent.", "caveats": ["The learned potential treated Pr as La. DFT has Pr with its 4f shell in the core, so the edges leave out any 4f levels.", "By our own rule, a cell is partly crystallised if its cations' strongest Bragg peak is over half a perfect crystal's. Glassy ones have 0.15 to 0.4 of it, and some lie between.", "The hybrid's gaps of these glasses can miss those of real films by about 2 eV either way. Silica's is 9.9 eV against a measured 8.9 (Afanas'ev and Stesmans, 2000)."], "quench_ps": 13.8, "partly_crystallised": false, "density_g_cm3": 6.47, "optical_permittivity_zz": 4.135, "gap_ev": {"r2scan": 3.569, "hse06": 4.51, "dielectric_dependent_pbe0": 5.175, "dielectric_dependent_pbe0_with_vibrations": 4.976}, "cations": {"Hf": {"anions_around": 5.25, "median_bond_angstrom": 2.041}, "Pr": {"anions_around": 6.265, "median_bond_angstrom": 2.434}}, "largest_force_left_ev_angstrom": 0.035, "structure_from_learned_potential": {"lattice_angstrom": [[11.928, 0.0, 0.0], [0.0, 11.928, 0.0], [0.0, 0.0, 11.928]], "sites_fractional": [["Pr", 0.7356, 0.7565, 0.0102], ["O", 0.7618, 0.6001, 0.1389], ["Pr", 0.0469, 0.5139, 0.7144], ["O", 0.568, 0.7584, 0.3404], ["O", 0.7077, 0.9632, 0.4151], ["O", 0.208, 0.9329, 0.9196], ["Pr", 0.5487, 0.3781, 0.5078], ["Pr", 0.3517, 0.0484, 0.0273], ["Pr", 0.5296, 0.2364, 0.7791], ["Pr", 0.5269, 0.8715, 0.7633], ["Pr", 0.0148, 0.9006, 0.0208], ["Pr", 0.8312, 0.2724, 0.7396], ["Pr", 0.0368, 0.1866, 0.4863], ["O", 0.8341, 0.8943, 0.9176], ["O", 0.6748, 0.2659, 0.6242], ["O", 0.1591, 0.6705, 0.8322], ["Pr", 0.0623, 0.3665, 0.2102], ["O", 0.9329, 0.1275, 0.6479], ["Hf", 0.0904, 0.6174, 0.9786], ["O", 0.8457, 0.4627, 0.6698], ["O", 0.0359, 0.0141, 0.3636], ["O", 0.455, 0.177, 0.6134], ["O", 0.3043, 0.2031, 0.8245], ["O", 0.1955, 0.1386, 0.5876], ["Pr", 0.3587, 0.562, 0.7824], ["O", 0.5814, 0.563, 0.4941], ["Pr", 0.3469, 0.0184, 0.5312], ["Pr", 0.6923, 0.0443, 0.9841], ["O", 0.0307, 0.6186, 0.5476], ["Pr", 0.3188, 0.5532, 0.152], ["O", 0.1448, 0.4814, 0.0634], ["O", 0.2973, 0.6055, 0.5921], ["O", 0.3567, 0.2319, 0.0987], ["O", 0.3954, 0.9443, 0.1741], ["O", 0.4828, 0.1102, 0.3851], ["Pr", 0.3581, 0.2719, 0.2955], ["O", 0.3812, 0.7496, 0.8162], ["O", 0.6672, 0.374, 0.8565], ["O", 0.9815, 0.5137, 0.8962], ["Pr", 0.6286, 0.0821, 0.5489], ["Pr", 0.4246, 0.712, 0.4841], ["O", 0.093, 0.3742, 0.5537], ["O", 0.6799, 0.3821, 0.1226], ["O", 0.0646, 0.7683, 0.3296], ["Hf", 0.2325, 0.8308, 0.7957], ["O", 0.7995, 0.6401, 0.3866], ["O", 0.5277, 0.1458, 0.958], ["Hf", 0.9652, 0.1879, 0.9862], ["O", 0.6933, 0.0733, 0.1885], ["O", 0.6183, 0.7236, 0.6765], ["Pr", 0.769, 0.2593, 0.2314], ["O", 0.0027, 0.5048, 0.3275], ["O", 0.9443, 0.2204, 0.3106], ["O", 0.5168, 0.9091, 0.555], ["O", 0.6739, 0.0305, 0.7373], ["O", 0.3275, 0.9484, 0.7168], ["O", 0.0937, 0.8885, 0.7071], ["Pr", 0.5147, 0.3422, 0.0393], ["O", 0.1645, 0.979, 0.1476], ["O", 0.2351, 0.4291, 0.2706], ["O", 0.72, 0.3915, 0.3738], ["O", 0.1767, 0.2033, 0.32], ["Pr", 0.8738, 0.9573, 0.7371], ["O", 0.1934, 0.7046, 0.0916], ["Pr", 0.1458, 0.0871, 0.773], ["Pr", 0.0561, 0.8107, 0.5181], ["Pr", 0.6356, 0.5529, 0.2796], ["O", 0.1127, 0.2098, 0.0829], ["Pr", 0.8512, 0.9808, 0.2905], ["Pr", 0.5506, 0.9566, 0.2826], ["O", 0.8114, 0.186, 0.9135], ["Pr", 0.2837, 0.3107, 0.6345], ["O", 0.473, 0.4334, 0.2161], ["Pr", 0.8027, 0.4634, 0.9891], ["O", 0.3561, 0.3739, 0.4679], ["Pr", 0.9295, 0.6714, 0.2341], ["O", 0.4783, 0.418, 0.6967], ["O", 0.9607, 0.7041, 0.0308], ["Pr", 0.6631, 0.5369, 0.7273], ["O", 0.0005, 0.0437, 0.8934], ["O", 0.5887, 0.885, 0.9566], ["O", 0.379, 0.4657, 0.9676], ["O", 0.9431, 0.0655, 0.122], ["O", 0.9053, 0.3183, 0.0893], ["O", 0.8717, 0.8513, 0.5711], ["Pr", 0.7002, 0.7747, 0.4998], ["O", 0.3183, 0.65, 0.3288], ["O", 0.2159, 0.4331, 0.776], ["O", 0.8429, 0.8419, 0.1715], ["Pr", 0.1915, 0.5268, 0.4398], ["Pr", 0.2372, 0.826, 0.2557], ["Hf", 0.0859, 0.0997, 0.2232], ["O", 0.2754, 0.8558, 0.451], ["Pr", 0.22, 0.3302, 0.9475], ["O", 0.714, 0.6106, 0.8894], ["O", 0.0437, 0.2622, 0.8562], ["Pr", 0.8766, 0.4872, 0.4712]]}, "structure_after_r2scan": {"lattice_angstrom": [[11.662, 0.265, -0.27], [0.265, 12.072, 0.036], [-0.27, 0.036, 11.769]], "sites_fractional": [["Pr", 0.738, 0.7619, 0.9968], ["O", 0.7781, 0.6059, 0.13], ["Pr", 0.0639, 0.5061, 0.7166], ["O", 0.5529, 0.7394, 0.3393], ["O", 0.687, 0.9473, 0.4153], ["O", 0.2194, 0.9132, 0.9257], ["Pr", 0.5555, 0.4105, 0.5318], ["Pr", 0.3812, 0.0391, 0.9995], ["Pr", 0.5925, 0.218, 0.7805], ["Pr", 0.5433, 0.875, 0.7622], ["Pr", 0.0256, 0.9098, 0.0042], ["Pr", 0.8542, 0.2842, 0.7132], ["Pr", 0.042, 0.2013, 0.4814], ["O", 0.8312, 0.9083, 0.9164], ["O", 0.6821, 0.2604, 0.5903], ["O", 0.1714, 0.6581, 0.843], ["Pr", 0.0498, 0.3735, 0.2106], ["O", 0.9518, 0.121, 0.6387], ["Hf", 0.0733, 0.6243, 0.9752], ["O", 0.8751, 0.4633, 0.6468], ["O", 0.9454, 0.1108, 0.3249], ["O", 0.4608, 0.1403, 0.6388], ["O", 0.2786, 0.1678, 0.848], ["O", 0.2054, 0.1272, 0.578], ["Pr", 0.3851, 0.5365, 0.7947], ["O", 0.6007, 0.5961, 0.572], ["Pr", 0.3491, 0.9987, 0.5315], ["Pr", 0.7131, 0.0436, 0.0208], ["O", 0.0532, 0.6102, 0.5486], ["Pr", 0.3031, 0.5346, 0.1622], ["O", 0.1174, 0.4806, 0.0531], ["O", 0.3291, 0.5717, 0.5953], ["O", 0.3553, 0.2123, 0.1005], ["O", 0.3824, 0.9257, 0.1666], ["O", 0.4577, 0.0795, 0.3862], ["Pr", 0.3557, 0.2478, 0.3021], ["O", 0.4059, 0.7306, 0.7938], ["O", 0.7152, 0.3903, 0.816], ["O", 0.9426, 0.5615, 0.874], ["Pr", 0.6132, 0.0909, 0.5241], ["Pr", 0.4195, 0.7057, 0.4917], ["O", 0.1107, 0.3681, 0.5619], ["O", 0.6748, 0.4002, 0.1298], ["O", 0.0209, 0.8311, 0.321], ["Hf", 0.251, 0.811, 0.8015], ["O", 0.7993, 0.6534, 0.375], ["O", 0.5451, 0.1568, 0.959], ["Hf", 0.9471, 0.1919, 0.9677], ["O", 0.6828, 0.1038, 0.2124], ["O", 0.7211, 0.7793, 0.7145], ["Pr", 0.7685, 0.2725, 0.2553], ["O", 0.0295, 0.5373, 0.3131], ["O", 0.9312, 0.3319, 0.3594], ["O", 0.5132, 0.8696, 0.5613], ["O", 0.6727, 0.0309, 0.7105], ["O", 0.3328, 0.9379, 0.7274], ["O", 0.1073, 0.865, 0.7058], ["Pr", 0.507, 0.3279, 0.0603], ["O", 0.137, 0.9687, 0.163], ["O", 0.2308, 0.4063, 0.2721], ["O", 0.7016, 0.4238, 0.3841], ["O", 0.1608, 0.1924, 0.3144], ["Pr", 0.8573, 0.9568, 0.7252], ["O", 0.1749, 0.6991, 0.1032], ["Pr", 0.1483, 0.0583, 0.7529], ["Pr", 0.066, 0.7958, 0.5199], ["Pr", 0.6421, 0.5639, 0.2614], ["O", 0.0977, 0.2104, 0.0757], ["Pr", 0.8517, 0.952, 0.3191], ["Pr", 0.5601, 0.9252, 0.257], ["O", 0.7923, 0.1781, 0.8855], ["Pr", 0.307, 0.2835, 0.6503], ["O", 0.4635, 0.4127, 0.2316], ["Pr", 0.7923, 0.4598, 0.989], ["O", 0.3733, 0.3502, 0.4763], ["Pr", 0.9337, 0.6846, 0.2309], ["O", 0.478, 0.3776, 0.7168], ["O", 0.9511, 0.7313, 0.0326], ["Pr", 0.7312, 0.5807, 0.7351], ["O", 0.0032, 0.0559, 0.8768], ["O", 0.5697, 0.9156, 0.9661], ["O", 0.372, 0.4531, 0.9845], ["O", 0.9237, 0.0633, 0.094], ["O", 0.8872, 0.3032, 0.0953], ["O", 0.8827, 0.8702, 0.5358], ["Pr", 0.7021, 0.7762, 0.5068], ["O", 0.3087, 0.6371, 0.333], ["O", 0.2325, 0.4151, 0.7825], ["O", 0.7471, 0.8672, 0.1697], ["Pr", 0.2105, 0.5013, 0.4486], ["Pr", 0.2414, 0.8216, 0.2486], ["Hf", 0.0643, 0.1056, 0.2029], ["O", 0.2589, 0.8436, 0.4545], ["Pr", 0.2157, 0.3162, 0.9532], ["O", 0.6622, 0.6074, 0.908], ["O", 0.0083, 0.3009, 0.858], ["Pr", 0.8927, 0.4944, 0.4538]]}, "run_times": ["r²SCAN and HSE06 on the channel's crystal in our DFT code (8 atoms): 279 s on 16 vCPUs (AMD EPYC).", "melt, quench and vibrations of the glass with PET-MAD, 6 runs (97 atoms): 2,466 to 2,612 s each on 4 vCPUs (AMD EPYC).", "r²SCAN relaxation of the glass in our DFT code, 6 runs (97 atoms): 261 to 1,078 s each on 16 vCPUs (AMD EPYC, Intel Xeon).", "levels of the glass in our DFT code, once with HSE06 and twice with dielectric-dependent PBE0, 6 runs (97 atoms): 232 to 570 s each on 16 vCPUs (AMD EPYC, Intel Xeon).", "melt and quench of the insulator on the channel with PET-MAD, 10 runs (230 atoms): 628 to 1,775 s each on 16 vCPUs (AMD EPYC, Intel Xeon).", "r²SCAN relaxation of the stack in our DFT code, 10 runs (230 atoms): 394 to 1,621 s each on 16 vCPUs (AMD EPYC, Intel Xeon)."]}